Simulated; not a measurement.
{"material": "amorphous Si₆₈B₂₂Al₁₀ oxide", "family": "silicate glasses and oxynitrides", "design": {"base": "Si", "second": "Al", "second_percent": 10, "third": "B", "third_percent": 22, "fourth": null, "fourth_percent": 0, "nitrogen": 0}, "nominal_atomic_percent": {"Al": 3.52, "B": 7.75, "O": 64.79, "Si": 23.94}, "method": "One cell of this glass, which learned potentials quenched from the melt and DFT then relaxed. One cell's values scatter about the glass's. Springs kept the hot anions from pairing. So fast a quench leaves more disorder than a real glass has, and the composition may really crystallise or unmix. VASP then calculated the cells in r²SCAN+rVV10 at one k-point, without spin. A cell counts as relaxed if no force is over 0.15 eV/Å. A learned potential proposes how the ions follow a strain or a field, and directions in which it slides are pinned. That can leave one cell's modulus a fifth too high. The moduli are Voigt's averages, an upper bound. Neighbours are counted within 1.32 times the cation's usual distance to its three nearest anions, and their means are over the cations. The mean bond length averages each kind of bond's median. The formation energy is from the elements' crystals and molecules, whose runs had their own cutoff and k-meshes, with no correction. The electrons' responses are plain r²SCAN's. The spectrum is of independent electrons on a finer mesh, with the empty bands raised by HSE06's shift. Tauc's line is fitted where α is 30,000 to 200,000 per cm, and no gap is given where it ends well below the cells' lowest transitions. The index is at 633 nm, from ε∞ in a finite field, with that spectrum's dispersion.", "check_against_measurements": {"summary": "Against measurements on dense films and bulk glasses of oxides and oxynitrides, this method's mean error, and its root-mean-square error in a change, were: density 1% low and 5% (45 cases); Young's modulus 18% low and 21% (29 cases); index 1% high and 3% (34 cases); dielectric constant κ 3% low and 37% (76 cases); Tauc gap 13% low and 23% (31 cases, and 1 with no value). Over amorphous materials of all sorts, they were 1% high and 2% for 50 bond lengths, and 1% high and 13% for 53 coordination numbers. No formation energy or thermal conductivity was compared.", "properties": {"density": {"bar": "met", "least_change_taken_as_resolved": "12%"}, "Young's modulus": {"bar": "missed, with an error in a change of 21% (23% among films), against a bar of 11% and 64% for predicting no change", "least_change_taken_as_resolved": "26%"}, "refractive index": {"bar": "missed, with an error in a change of 4.1% among films, against a bar of 3.5% and 19% for predicting no change", "least_change_taken_as_resolved": "7%"}, "dielectric constant κ": {"bar": "missed, with an error in a change of 37% (45% among films), against a bar of 15% and 90% for predicting no change", "least_change_taken_as_resolved": "57%"}, "Tauc gap": {"bar": "missed, with an error in a change of 23%, against a bar of 9% and 39% for predicting no change", "least_change_taken_as_resolved": "26%"}, "mean bond length": {"bar": "missed, with an error in a change of 2.7% among films, against a bar of 2% and 22% for predicting no change", "least_change_taken_as_resolved": "4%"}, "mean coordination number": {"bar": "missed, with an error in a change of 13% (15% among films), against a bar of 10% and 69% for predicting no change", "least_change_taken_as_resolved": "17%"}}}, "atoms_in_the_cell": {"Al": 3, "B": 7, "O": 63, "Si": 24}, "density_g_per_cm3": 2.125, "youngs_modulus_gpa": 61.07, "mean_coordination": 3.853, "mean_bond_length_angstrom": 1.59, "formation_energy_ev_per_atom": -2.873, "static_dielectric_constant": 3.81, "refractive_index": 1.458, "tauc_gap_ev": 7.629, "bulk_modulus_gpa": 43.843, "shear_modulus_gpa": 24.084, "electronic_dielectric_constant": 2.103, "hse06_gap_between_levels_at_gamma_ev": 6.61, "failures": [], "structure_from_the_learned_potential": {"cubic_cell_side_angstrom": 11.255, "positions_angstrom": {"Al": [[5.736, 9.081, 0.069], [8.307, 4.059, 11.214], [9.991, 0.153, 8.338]], "B": [[5.447, 4.791, 11.036], [5.226, 0.829, 7.729], [1.259, 8.382, 4.823], [0.246, 1.508, 10.89], [2.482, 7.195, 3.044], [7.932, 1.038, 4.712], [0.416, 2.017, 4.656]], "O": [[8.261, 2.075, 5.525], [7.044, 4.466, 6.392], [5.425, 6.515, 6.105], [2.772, 5.924, 2.588], [5.613, 10.954, 8.416], [9.77, 7.873, 3.366], [0.165, 0.616, 0.674], [4.246, 3.708, 2.459], [10.039, 9.722, 11.048], [7.267, 9.934, 11.103], [2.907, 3.631, 9.039], [7.957, 9.718, 3.107], [10.644, 1.094, 9.685], [9.698, 5.075, 0.365], [10.618, 2.786, 11.085], [4.694, 8.952, 6.936], [5.176, 0.819, 6.377], [9.511, 3.194, 3.167], [8.566, 8.098, 9.602], [10.861, 1.792, 5.727], [4.915, 1.941, 8.454], [4.211, 9.713, 0.673], [2.874, 8.257, 2.328], [4.308, 5.241, 0.372], [10.488, 5.518, 3.607], [1.516, 1.99, 10.475], [9.379, 8.494, 6.992], [9.944, 9.963, 4.866], [8.647, 10.567, 8.955], [5.452, 4.0, 9.951], [6.731, 5.133, 0.347], [5.009, 1.793, 3.988], [10.963, 10.54, 7.23], [9.465, 1.855, 7.826], [1.832, 7.281, 4.251], [5.436, 5.982, 2.594], [1.097, 4.677, 10.686], [8.049, 6.145, 2.471], [6.381, 7.707, 0.924], [8.51, 6.214, 5.093], [8.42, 6.219, 7.72], [6.657, 8.545, 4.997], [9.601, 4.139, 6.435], [5.395, 10.536, 4.061], [5.224, 8.635, 9.677], [0.626, 3.317, 4.287], [2.668, 10.92, 2.438], [6.825, 3.558, 3.308], [1.411, 9.632, 4.318], [0.149, 3.389, 8.687], [6.849, 8.373, 7.614], [1.367, 9.55, 0.649], [10.538, 10.113, 2.305], [4.854, 4.245, 4.927], [0.919, 0.985, 3.948], [4.699, 4.455, 7.512], [0.454, 4.066, 1.845], [0.438, 8.241, 5.905], [7.948, 2.781, 1.085], [3.12, 0.204, 4.994], [8.674, 3.453, 9.617], [7.561, 11.109, 5.281], [7.898, 1.199, 3.352]], "Si": [[4.099, 5.255, 2.005], [11.094, 4.296, 0.385], [5.509, 4.9, 6.222], [10.541, 9.35, 6.253], [5.263, 3.33, 3.661], [9.555, 9.46, 3.375], [5.848, 8.021, 6.26], [10.901, 4.024, 3.225], [1.464, 3.416, 9.692], [5.492, 9.361, 8.33], [6.69, 6.359, 1.637], [2.005, 11.056, 3.893], [2.821, 9.628, 1.442], [9.568, 2.527, 6.336], [6.896, 9.991, 4.286], [8.594, 9.637, 10.275], [11.168, 10.294, 0.815], [10.047, 2.667, 9.311], [8.441, 5.268, 6.403], [8.418, 7.8, 8.045], [8.053, 2.687, 2.662], [4.68, 0.508, 4.87], [9.166, 6.422, 3.62], [4.472, 3.463, 8.748]]}}, "structure_relaxed_by_dft": {"cubic_cell_side_angstrom": 11.283, "positions_angstrom": {"Al": [[5.746, 9.107, 0.067], [8.328, 4.068, 11.24], [10.011, 0.159, 8.366]], "B": [[5.467, 4.79, 11.07], [5.25, 0.827, 7.745], [1.251, 8.418, 4.823], [0.239, 1.503, 10.923], [2.49, 7.222, 3.044], [7.955, 1.043, 4.725], [0.413, 2.026, 4.658]], "O": [[8.282, 2.073, 5.549], [7.063, 4.475, 6.421], [5.46, 6.526, 6.128], [2.799, 5.95, 2.592], [5.638, 10.976, 8.432], [9.776, 7.902, 3.403], [0.148, 0.614, 0.683], [4.26, 3.72, 2.485], [10.061, 9.749, 11.077], [7.284, 9.951, 11.134], [2.926, 3.606, 9.069], [7.97, 9.746, 3.116], [10.662, 1.092, 9.715], [9.72, 5.088, 0.352], [10.638, 2.793, 11.113], [4.711, 8.964, 6.962], [5.188, 0.811, 6.392], [9.53, 3.218, 3.185], [8.592, 8.129, 9.62], [10.879, 1.809, 5.728], [4.944, 1.945, 8.465], [4.218, 9.741, 0.666], [2.883, 8.283, 2.321], [4.331, 5.24, 0.385], [10.51, 5.543, 3.599], [1.513, 1.982, 10.506], [9.388, 8.527, 6.996], [9.959, 10.006, 4.878], [8.667, 10.601, 8.984], [5.47, 3.995, 9.985], [6.754, 5.145, 0.347], [5.042, 1.79, 4.002], [10.978, 10.574, 7.253], [9.504, 1.862, 7.848], [1.819, 7.313, 4.243], [5.465, 5.991, 2.595], [1.104, 4.667, 10.712], [8.074, 6.169, 2.465], [6.387, 7.721, 0.914], [8.522, 6.211, 5.097], [8.444, 6.247, 7.728], [6.677, 8.573, 5.023], [9.619, 4.148, 6.458], [5.404, 10.557, 4.076], [5.25, 8.659, 9.703], [0.623, 3.329, 4.284], [2.671, 10.946, 2.442], [6.846, 3.561, 3.321], [1.422, 9.671, 4.329], [0.159, 3.381, 8.709], [6.872, 8.398, 7.638], [1.364, 9.581, 0.659], [10.558, 10.126, 2.312], [4.879, 4.248, 4.951], [0.924, 0.991, 3.957], [4.718, 4.467, 7.547], [0.442, 4.081, 1.844], [0.425, 8.284, 5.906], [7.981, 2.798, 1.09], [3.128, 0.216, 5.001], [8.696, 3.462, 9.637], [7.569, 11.139, 5.29], [7.938, 1.208, 3.363]], "Si": [[4.121, 5.263, 2.018], [11.118, 4.307, 0.382], [5.526, 4.908, 6.251], [10.554, 9.388, 6.266], [5.283, 3.332, 3.682], [9.571, 9.491, 3.39], [5.869, 8.037, 6.282], [10.925, 4.045, 3.232], [1.477, 3.409, 9.714], [5.513, 9.383, 8.352], [6.714, 6.375, 1.629], [2.012, 11.095, 3.9], [2.826, 9.655, 1.442], [9.589, 2.534, 6.355], [6.908, 10.015, 4.299], [8.614, 9.667, 10.304], [11.187, 10.317, 0.823], [10.072, 2.671, 9.336], [8.459, 5.28, 6.419], [8.444, 7.828, 8.062], [8.079, 2.698, 2.672], [4.693, 0.509, 4.886], [9.183, 6.441, 3.628], [4.495, 3.461, 8.774]]}}, "run_times": ["melt and quench on the learned potential PET-MAD-S 1.6 (with VASP's single points, to correct its pressure), 6 runs (97 to 102 atoms): 4,787 to 9,011 s each on 4 vCPUs (AMD EPYC).", "r²SCAN+rVV10 relaxation in VASP, 6 runs (97 to 102 atoms): 267 to 595 s each on 16 vCPUs (AMD EPYC).", "r²SCAN response to a field in VASP, 4 runs (97 to 102 atoms): 682 to 1,760 s each on 16 vCPUs (AMD EPYC, Intel Xeon).", "r²SCAN+rVV10 force constants in VASP, 4 runs (97 to 102 atoms): 602 to 713 s each on 16 vCPUs (AMD EPYC, Intel Xeon).", "r²SCAN+rVV10 elastic constants in VASP, 6 runs (97 to 102 atoms): 737 to 1,044 s each on 16 vCPUs (AMD EPYC).", "HSE06 levels in VASP, 4 runs (97 to 102 atoms): 137 to 168 s each on 16 vCPUs (AMD EPYC).", "r²SCAN optical spectrum in VASP, 4 runs (97 to 102 atoms): 417 to 656 s each on 16 vCPUs (AMD EPYC, Intel Xeon).", "r²SCAN response to a field in VASP (again, by damped steps, as the Born charges had missed their sum rule), 3 runs (97 to 102 atoms): 944 to 2,067 s each on 16 vCPUs (AMD EPYC, Intel Xeon)."]}